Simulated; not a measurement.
{"formula": "LiGaO2", "space_group": "Pna2_1", "property": "relaxed structure and ground state", "method": {"name": "B3LYP", "program": "dft", "in_general": "The crystal is relaxed with density functional theory in a plane-wave PAW code, using B3LYP, a hybrid functional that was fitted to molecules, with a fifth of exact exchange, with spin. DFT starts from a learned potential's guess (PET-MAD or PET-OMat) where that lies near the starting structure, and from the starting structure too where the guess goes far. A few collinear magnetic orders are tried wherever a moment survives, and the relaxation keeps the starting symmetry unless such an order lowers it. All this is at 0 K, for perfectly ordered crystals, without zero-point energy, spin–orbit coupling, a Hubbard U or long-range dispersion forces. Here r²SCAN relaxes each crystal first and searches its magnetic orders. B3LYP then relaxes it again on a coarser k-mesh, and its energy is corrected to the usual mesh by the change that r²SCAN shows between the two. In HSE06, where we tested it, that leaves an error of about 2 meV per atom in an insulator, and up to 20 in a metal. Where both functionals give a crystal no moments and a gap of over 0.15 eV, and r²SCAN shows that the coarser mesh displaces its structure, that is corrected in the same way."}, "structure": {"cell": {"a": 5.439, "b": 6.387, "c": 5.061}, "sites": [["Li", "4a", 0.0825, 0.1246, 0], ["Ga", "4a", 0.0827, 0.626, -0.0038], ["O", "4a", 0.0695, 0.6126, 0.6282], ["O", "4a", 0.0921, 0.1381, 0.6052]], "relaxed_in": "B3LYP", "starting_structure": "a measured one from the Crystallography Open Database", "before_relaxation": {"space_group": "Pna2_1", "cell": {"a": 5.395, "b": 6.367, "c": 5.005}, "sites": [["Li", "4a", 0.082, 0.128, 0], ["Ga", "4a", 0.0823, 0.6263, 0.01], ["O", "4a", 0.0682, 0.6117, 0.6405], ["O", "4a", 0.0931, 0.1376, 0.6163]]}}, "values": {"volume_Å3_per_atom": 10.99, "density_g_per_cm3": 4.11, "formation_energy_eV_per_atom": -2.245, "band_gap_eV": 5.32, "least_direct_gap_eV": 5.32, "magnetic_order": "none"}, "measured": ["Measured at an unlisted temperature: a = 5.395 Å, b = 6.367 Å and c = 5.005 Å (Inorganic Materials (USSR) 37, 281, 2001; COD 1526802). The relaxed volume is 2.3% larger. In the measured cell, the relaxed fractional coordinates put every atom within 0.06 Å of its measured place."], "notes_on_the_results": {"notes": ["Relaxed LiGaO₂: space group Pna2_1, 16 atoms in the primitive cell, 10.99 Å³ per atom, 4.11 g/cm³", "Neighbours: Li has 4 O (1 at 1.98 and 3 at 2.00 Å) [LiO₄ tetrahedron, angles 107 to 115°]. Ga has 4 O (1 at 1.85, 2 at 1.86 and 1 at 1.87 Å) [GaO₄ tetrahedron]. O1 has 2 Ga at 1.86 and 1.87 Å and 2 Li at 1.98 and 2.00 Å. O2 has 2 Ga at 1.85 and 1.86 Å and 2 Li at 2.00 Å. The shortest Li–Ga distance is 3.10 Å, Li–Li 3.12 Å and Ga–Ga 3.13 Å.", "Formation energy: −2.245 eV per atom, from bcc Li (space group Im-3m), α-Ga (space group Cmce) and O₂ molecules.", "Magnetism: no moments.", "r²SCAN had relaxed the crystal to 10.72 Å³ per atom.", "Band gap (B3LYP): 5.32 eV, direct, at Γ. On this structure r²SCAN's gap is 3.88 eV, and direct."]}, "run_times": {"this_calculation": ["r²SCAN single point, 4 runs (16 atoms): from 3 s (3×3×3 k-mesh) to 35 s (240 k-points) on 4 vCPUs, summing to 73 s.", "r²SCAN relaxation (16 atoms, 54 k-points, 4 steps): 16 s on 4 vCPUs (AMD EPYC).", "B3LYP relaxation (16 atoms, 3×3×3 k-mesh, 4 steps): 3.0 min on 16 vCPUs (Intel Xeon).", "r²SCAN single point with band energies (16 atoms, 54 k-points, bands at 93 k-points): 8 s on 16 vCPUs (AMD EPYC).", "r²SCAN single point with band energies (16 atoms, 54 k-points, bands at 4 k-points): 16 s on 4 vCPUs (Intel Xeon).", "B3LYP single point with band energies (16 atoms, 36 k-points, bands at 1 k-point): 21 s on 16 vCPUs (AMD EPYC).", "Together these used 62 vCPU-minutes."]}}